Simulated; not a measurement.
{"material": "amorphous SiO₂/largely crystalline HfO₂ with an oxide layer of 75% Lu and 25% Nb", "family": "dipole layers between amorphous silica and largely crystalline hafnia", "design": {"dopant": "Lu", "codopant": "Nb", "share": 25}, "added_cations_1e14_per_cm2": {"Lu": 5.44, "Nb": 1.81}, "method": "Learned potentials made this structure. NEP89 quenched the two films, and PET-MAD relaxed them, and then, with every mass set to 25 u, melted the middle of the stack at 5000 K, held it at 3200 K for 4.5 ps, cooled it to 1400 K in 9 ps and then to 100 K, and relaxed it. r²SCAN at 500 eV (PAW, Γ point, dipole correction) then relaxed it for up to 12 steps, towards 0.12 eV/Å. Atoms tagged 0 stayed where the potentials put them, and those tagged 2 moved as one body. The undoped stacks' and crystalline oxides' values were calculated beforehand in the DFT code, with the same PAW files. A threshold shift is the vacuum step of a blank, which is the same stack with a layer of HfO₂, less this stack's.", "check_against_measurements": "This method missed its check: for six elements, differences between mean shifts were 0.32 V off, where 0.25 was allowed and predicting no change gives 0.44. That supports a large change's direction, and not its size. The other quantities are unchecked. No measured shift was compared for Lu. No measured shift was compared for Nb.", "limits": "There is no silicon channel, gate metal or fixed charge, and the layer was put at the interface by hand. The potentials have no explicit long-range electrostatics. PET-MAD's energies favour large dipoles more than r²SCAN's do, so it probably exaggerates differences between layers. The slab's free faces can set its gap. The melt's height is fixed by an assumed volume for each oxide, which the added thickness mostly repeats.", "note": "This is one small glass. Its step scatters from glass to glass by 0.6 to 1.2 V, depending on the layer, so only the mean of many is a prediction. A state's shares are as the DFT code divides it among the atoms, and another division would give other shares.", "zero_of_the_shifts": "The blank only adds HfO₂ to HfO₂, which should shift nothing, yet its vacuum step lies 0.26 ± 0.05 V from that of the stack with no layer, for an unknown cause. So the zero of these shifts is unsure by about that much, and those from the blank were mostly more negative than the measured ones. This layer's mean shift is negative from the blank and positive from the stack with no layer, so the calculation doesn't show which way it moves a threshold.", "threshold_shift_of_all_cells_V": {"mean": -0.088, "standard_error": 0.078, "cells": 126, "mean_from_the_stack_with_no_layer": 0.186}, "r2SCAN": {"vacuum_step_hafnia_less_silica_eV": -0.334, "slab_gap_eV": 3.407, "highest_filled_state_shares": {"O": 0.92, "Si": 0.0, "Hf": 0.02, "Lu": 0.06, "Nb": 0.0}, "lowest_empty_state_shares": {"O": 0.55, "Si": 0.44, "Hf": 0.0, "Lu": 0.01, "Nb": 0.0}, "threshold_shift_V": -1.089, "largest_force_left_eV_per_angstrom": 0.077, "dopants": {"Lu": {"effective_coordination_number": 4.99, "oxygen_bond_angstrom": 2.188, "share_of_its_oxygens_on_Si": 0.61, "share_of_its_oxygens_on_Hf": 0.3}, "Nb": {"effective_coordination_number": 5.3, "oxygen_bond_angstrom": 1.959, "share_of_its_oxygens_on_Si": 0.0, "share_of_its_oxygens_on_Hf": 0.75}}, "Si_O_Si_bridges": 40, "oxygens_on_one_Si": 15, "O_O_bonds": 0}, "structure_from_the_learned_potentials": {"cell_angstrom": [10.5, 10.5, 29.0], "elements": "O O Si O O O O O O Si Si O Si Si Si O O O Si O O O Si O O O Si Si O O Si O O O Si O Si O O Si O O O O O Si O Si O Si Si O O Si Si Si O O O O O Si O O O O Si Si O O O O Hf Hf O Hf O O Hf O Hf O O Hf Hf O Hf O Hf O O O O O O Hf O O O O O Hf O Hf O O Hf Hf O O Hf O O O O O O O O O Hf O O O O Hf O O Hf Hf Hf O O Hf O Hf Hf O O O O O Hf O O O Lu O O O O O Lu O O Lu Nb O O Nb O O Lu O Lu Lu", "tags": "1000010001111101010001000001111010010001110111011001110010010001001010101112121211112221212222111111221111212121222121221211221211112222222211221111111111111111111111", "positions_angstrom": [[5.394, 4.569, 10.127], [2.27, 1.735, 8.312], [4.449, 5.534, 6.114], [8.019, 7.15, 5.121], [8.524, 3.012, 6.346], [0.053, 2.419, 10.762], [5.318, 6.712, 5.373], [0.569, 9.319, 8.562], [6.514, 10.289, 7.612], [3.054, 0.789, 9.485], [7.016, 0.478, 15.348], [5.898, 9.066, 9.734], [7.517, 2.198, 11.603], [10.326, 6.313, 14.847], [6.81, 8.898, 8.429], [4.608, 0.97, 9.918], [5.598, 1.404, 5.749], [8.356, 8.976, 9.024], [6.651, 0.181, 6.014], [6.735, 7.722, 7.319], [9.37, 0.597, 7.765], [9.18, 5.861, 13.754], [8.494, 4.187, 7.459], [1.124, 5.967, 8.237], [9.398, 8.479, 6.812], [2.342, 7.92, 7.09], [1.857, 1.486, 6.724], [9.656, 3.54, 10.076], [2.273, 0.82, 10.924], [8.995, 7.802, 12.073], [8.116, 6.736, 12.853], [7.057, 4.287, 8.159], [0.985, 1.825, 13.107], [2.818, 5.676, 6.02], [5.484, 4.293, 8.504], [10.289, 10.414, 11.763], [4.62, 2.615, 6.246], [8.17, 0.663, 5.577], [8.886, 5.684, 7.042], [5.607, 10.39, 10.692], [8.441, 10.164, 15.275], [8.101, 8.233, 17.937], [1.88, 10.378, 6.492], [5.056, 9.759, 12.03], [6.359, 3.208, 12.174], [0.729, 6.156, 9.771], [4.791, 5.529, 7.709], [10.222, 1.453, 12.066], [0.575, 4.964, 15.243], [1.972, 9.331, 7.725], [1.638, 6.504, 6.77], [10.338, 5.021, 10.426], [6.812, 1.591, 16.471], [5.97, 4.785, 11.666], [9.27, 1.555, 6.442], [6.573, 7.714, 5.7], [1.248, 7.299, 10.659], [0.367, 1.914, 6.165], [4.869, 4.063, 5.514], [4.946, 5.109, 12.87], [4.868, 2.918, 7.848], [9.285, 6.987, 6.16], [3.149, 9.836, 8.717], [7.256, 5.767, 11.809], [9.59, 3.572, 8.487], [6.321, 9.27, 5.227], [2.3, 0.865, 12.58], [9.541, 9.507, 8.068], [0.701, 7.607, 14.286], [3.066, 2.214, 5.927], [7.094, 7.372, 13.985], [0.346, 6.641, 5.769], [4.713, 4.096, 19.821], [6.52, 1.636, 18.442], [9.975, 0.319, 20.225], [3.036, 0.651, 22.341], [6.562, 8.327, 19.974], [8.286, 9.743, 21.863], [4.752, 9.466, 19.754], [6.534, 7.338, 23.876], [8.251, 4.291, 19.765], [2.954, 3.065, 19.817], [8.256, 2.847, 18.353], [8.269, 9.486, 19.738], [10.035, 5.899, 22.353], [3.032, 4.525, 23.826], [8.289, 3.234, 23.449], [2.137, 9.914, 13.303], [4.787, 8.486, 23.447], [4.716, 8.025, 18.278], [1.287, 7.015, 22.06], [4.784, 1.769, 22.056], [4.786, 7.017, 22.058], [3.034, 9.775, 23.809], [4.745, 5.426, 18.311], [6.45, 6.876, 18.504], [8.758, 1.923, 12.624], [6.936, 0.855, 10.948], [5.461, 4.407, 15.568], [8.332, 0.357, 18.252], [10.034, 7.337, 23.875], [3.036, 5.898, 22.353], [1.146, 0.644, 18.375], [1.365, 4.32, 19.775], [8.267, 5.676, 18.306], [6.434, 3.077, 19.96], [6.535, 5.901, 22.35], [3.084, 1.376, 18.04], [10.04, 2.084, 23.869], [3.043, 0.333, 20.095], [8.286, 8.489, 23.447], [10.079, 8.32, 19.63], [8.291, 4.493, 21.87], [1.29, 1.769, 22.051], [1.281, 9.74, 21.862], [6.589, 0.355, 20.184], [6.538, 9.781, 23.819], [2.904, 8.333, 19.978], [4.791, 9.742, 21.863], [10.04, 4.527, 23.827], [1.286, 9.592, 19.697], [3.036, 2.081, 23.876], [3.216, 3.485, 14.982], [10.252, 2.022, 16.633], [4.781, 4.491, 21.87], [4.785, 3.234, 23.451], [9.992, 5.581, 20.2], [6.536, 4.528, 23.821], [9.956, 6.814, 18.3], [3.01, 6.926, 18.476], [7.757, 8.292, 15.843], [3.033, 5.652, 20.209], [8.284, 7.018, 22.058], [10.038, 0.65, 22.343], [6.536, 2.087, 23.872], [1.286, 8.484, 23.447], [6.536, 0.652, 22.344], [3.038, 7.335, 23.879], [10.035, 9.779, 23.818], [8.287, 1.768, 22.056], [2.274, 3.202, 17.282], [4.753, 2.869, 17.934], [1.288, 3.233, 23.449], [1.286, 4.489, 21.868], [6.107, 9.595, 15.581], [3.647, 1.518, 13.152], [4.574, 10.096, 13.991], [6.234, 1.152, 14.066], [4.863, 0.33, 18.277], [1.592, 8.306, 17.708], [6.544, 5.591, 20.208], [1.205, 5.73, 18.3], [5.096, 6.561, 14.79], [8.145, 3.276, 10.535], [2.85, 0.416, 16.252], [2.078, 8.978, 15.62], [9.83, 1.609, 18.341], [6.374, 6.95, 16.456], [9.567, 7.038, 16.158], [3.907, 4.273, 16.618], [10.324, 3.043, 19.592], [3.817, 8.237, 14.778], [1.167, 3.011, 15.375], [3.335, 6.044, 16.394], [5.026, 3.008, 13.935], [0.418, 8.527, 12.304]]}, "structure_after_r2SCAN": {"cell_angstrom": [10.5, 10.5, 29.0], "elements": "O O Si O O O O O O Si Si O Si Si Si O O O Si O O O Si O O O Si Si O O Si O O O Si O Si O O Si O O O O O Si O Si O Si Si O O Si Si Si O O O O O Si O O O O Si Si O O O O Hf Hf O Hf O O Hf O Hf O O Hf Hf O Hf O Hf O O O O O O Hf O O O O O Hf O Hf O O Hf Hf O O Hf O O O O O O O O O Hf O O O O Hf O O Hf Hf Hf O O Hf O Hf Hf O O O O O Hf O O O Lu O O O O O Lu O O Lu Nb O O Nb O O Lu O Lu Lu", "tags": "1000010001111101010001000001111010010001110111011001110010010001001010101112121211112221212222111111221111212121222121221211221211112222222211221111111111111111111111", "positions_angstrom": [[5.223, 4.453, 10.084], [2.27, 1.735, 8.312], [4.449, 5.534, 6.114], [8.019, 7.15, 5.121], [8.524, 3.012, 6.346], [-0.015, 2.414, 10.757], [5.318, 6.712, 5.373], [0.569, 9.319, 8.562], [6.514, 10.289, 7.612], [3.014, 0.776, 9.477], [6.837, 0.246, 15.068], [5.835, 9.007, 9.676], [7.409, 2.075, 11.55], [10.063, 6.086, 14.594], [6.81, 8.898, 8.429], [4.552, 0.965, 9.94], [5.598, 1.404, 5.749], [8.349, 8.984, 9.018], [6.651, 0.181, 6.014], [6.735, 7.722, 7.319], [9.37, 0.597, 7.765], [8.938, 5.673, 13.475], [8.494, 4.187, 7.459], [1.124, 5.967, 8.237], [9.398, 8.479, 6.812], [2.342, 7.92, 7.09], [1.857, 1.486, 6.724], [9.562, 3.51, 10.077], [2.138, 0.754, 10.844], [8.759, 7.702, 11.874], [7.892, 6.619, 12.639], [7.057, 4.287, 8.159], [0.829, 1.636, 13.033], [2.818, 5.676, 6.02], [5.484, 4.293, 8.504], [10.092, 10.354, 11.536], [4.62, 2.615, 6.246], [8.17, 0.663, 5.577], [8.886, 5.684, 7.042], [5.5, 10.297, 10.658], [8.236, 9.897, 15.006], [7.792, 7.894, 17.686], [1.88, 10.378, 6.492], [4.831, 9.582, 11.893], [6.246, 3.088, 12.103], [0.666, 6.097, 9.757], [4.791, 5.529, 7.709], [10.082, 1.36, 11.959], [0.318, 4.733, 14.947], [1.972, 9.331, 7.725], [1.638, 6.504, 6.77], [10.223, 5.008, 10.413], [6.506, 1.392, 16.138], [5.803, 4.639, 11.598], [9.27, 1.555, 6.442], [6.573, 7.714, 5.7], [1.158, 7.263, 10.621], [0.367, 1.914, 6.165], [4.869, 4.063, 5.514], [4.732, 4.912, 12.756], [4.868, 2.918, 7.848], [9.285, 6.987, 6.16], [3.149, 9.836, 8.717], [7.047, 5.655, 11.601], [9.59, 3.572, 8.487], [6.321, 9.27, 5.227], [2.129, 0.691, 12.484], [9.541, 9.507, 8.068], [0.442, 7.393, 14.078], [3.066, 2.214, 5.927], [6.843, 7.193, 13.762], [0.346, 6.641, 5.769], [4.36, 3.754, 19.509], [6.17, 1.311, 18.123], [9.601, -0.016, 19.872], [2.66, 0.276, 22.007], [6.201, 7.984, 19.666], [7.91, 9.368, 21.528], [4.401, 9.136, 19.429], [6.159, 6.963, 23.542], [7.874, 3.946, 19.438], [2.602, 2.704, 19.513], [7.907, 2.503, 18.058], [7.915, 9.159, 19.416], [9.66, 5.524, 22.018], [2.656, 4.15, 23.492], [7.913, 2.859, 23.115], [1.894, 9.721, 13.128], [4.411, 8.111, 23.112], [4.354, 7.708, 17.969], [0.911, 6.64, 21.726], [4.409, 1.394, 21.722], [4.41, 6.642, 21.724], [2.658, 9.4, 23.475], [4.385, 5.123, 18.021], [6.09, 6.551, 18.214], [8.652, 1.846, 12.577], [6.855, 0.716, 10.916], [5.184, 4.179, 15.4], [7.969, 0.016, 17.896], [9.658, 6.962, 23.541], [2.66, 5.523, 22.018], [0.797, 0.323, 18.048], [1.017, 3.974, 19.425], [7.883, 5.33, 17.981], [6.069, 2.718, 19.647], [6.159, 5.526, 22.016], [2.74, 1.093, 17.791], [9.664, 1.709, 23.535], [2.678, -0.005, 19.754], [7.91, 8.114, 23.113], [9.734, 7.978, 19.351], [7.915, 4.118, 21.536], [0.914, 1.394, 21.716], [0.906, 9.365, 21.528], [6.236, 0.006, 19.847], [6.162, 9.406, 23.484], [2.557, 7.993, 19.706], [4.415, 9.366, 21.529], [9.665, 4.152, 23.493], [0.934, 9.242, 19.358], [2.66, 1.706, 23.542], [2.945, 3.227, 14.719], [9.903, 1.723, 16.313], [4.406, 4.116, 21.536], [4.409, 2.859, 23.117], [9.616, 5.218, 19.86], [6.16, 4.152, 23.486], [9.567, 6.469, 18.041], [2.651, 6.617, 18.203], [7.482, 8.042, 15.618], [2.67, 5.291, 19.88], [7.909, 6.643, 21.724], [9.662, 0.274, 22.009], [6.16, 1.712, 23.538], [0.91, 8.109, 23.113], [6.16, 0.277, 22.01], [2.662, 6.96, 23.544], [9.659, 9.404, 23.484], [7.911, 1.394, 21.722], [1.917, 2.978, 17.05], [4.402, 2.565, 17.624], [0.913, 2.858, 23.114], [0.91, 4.114, 21.533], [5.891, 9.402, 15.394], [3.488, 1.281, 13.064], [4.347, 9.862, 13.868], [6.102, 0.881, 13.748], [4.507, 0.029, 17.967], [1.281, 8.061, 17.457], [6.168, 5.228, 19.883], [0.845, 5.447, 17.994], [4.781, 6.309, 14.576], [8.046, 3.138, 10.459], [2.556, 0.194, 15.952], [1.797, 8.727, 15.408], [9.484, 1.264, 18.014], [6.074, 6.716, 16.18], [9.267, 6.756, 15.896], [3.572, 4.015, 16.359], [9.996, 2.692, 19.247], [3.551, 8.01, 14.563], [0.872, 2.763, 15.143], [2.995, 5.794, 16.111], [4.878, 2.747, 13.826], [0.183, 8.449, 12.159]]}, "run_times": ["melt and quench of 2 cells with the learned potential PET-MAD, 64 runs (166 atoms): 3,004 to 6,030 s each on 4 vCPUs (AMD EPYC).", "r²SCAN relaxation, 127 runs (166 atoms): 113 to 1,209 s each on 16 vCPUs (AMD EPYC, Intel Xeon).", "HSE06 single point, 4 runs (166 atoms): 428 to 587 s each on 16 vCPUs (AMD EPYC)."]}